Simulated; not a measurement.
{"formula": "CoGa2O4", "space_group": "Imma", "property": "the electronic and static permittivities, Born charges and optical vibrations at Γ", "method": {"name": "the dielectric response, starting from the crystal as relaxed in r²SCAN+D3", "program": "our DFT code", "run_in": "PBEsol+U", "as_run": ["Perturbation theory here doesn't take r²SCAN+D3 with spin, so the crystal was relaxed again in PBEsol+U, with a U of 3.32 eV on Co. Its cell is then 1.2% larger, and its gap on the k-mesh is 1.04 eV."], "in_general": "Perturbation theory gives the electronic permittivity and Born charges, without dispersion corrections. Where it can't take the ground state's functional, the crystal is relaxed in another. Harmonic vibrations give the ions' part. Against measurements, r²SCAN's electronic permittivity was typically 5% off (HSE06's 2%), at worst 31% high or 66% low, and the top frequency 3%. Across 120 crystals, r²SCAN's static permittivity was typically 4% off below 20, and 21% above. Our DFT code gives the electrons' response and force constants. A repeat uses VASP. Our own scripts take slopes where VASP gives only forces or Berry phases, impose symmetry and sum rules, find the modes, and apply Gonze and Lee's formulas.", "caveats": ["In our tests on other crystals, without a U, PBEsol's electronic permittivity was typically 10% above measurement, and more at narrow gaps.", "The real crystal is a cubic spinel with somewhat over half its Co on octahedral sites, mixed with Ga, and the rest on tetrahedral ones. This is an ordered model with all of it on octahedral sites, in Imma, whose a and b axes lie at 45° to the cube's."]}, "notes": ["Our DFT code calculated the response to a field and the vibrations at Γ by perturbation theory in PBEsol+U, for the relaxed crystal, in its magnetic order."], "values": {"electronic_permittivity": 4.69, "static_permittivity": 11.4, "refractive_index": 2.167, "birefringence": 0.032, "lowest_optical_vibration_at_Γ_in_cm⁻¹": 136, "highest_vibration_at_Γ_without_the_longitudinal_shift_in_cm⁻¹": 688, "highest_vibration_at_Γ_with_the_longitudinal_shift_in_cm⁻¹": 688}, "structure": {"cell": {"a": 5.755, "b": 5.911, "c": 8.344}, "sites": [["Co", "4c", 0.25, 0.25, 0.25], ["Ga", "4a", 0, 0, 0], ["Ga", "4e", 0, 0.25, 0.6344], ["O", "8h", 0, 0.0052, 0.2351], ["O", "8i", 0.2352, 0.25, 0.9983]], "relaxed_in": "r²SCAN+D3", "starting_structure": "a calculated one from the Alexandria database"}, "notes_on_the_results": {"notes": ["Perturbation theory here doesn't take r²SCAN+D3 with spin, so the crystal was relaxed again in PBEsol+U, with a U of 3.32 eV on Co. Its cell is then 1.2% larger, and its gap on the k-mesh is 1.04 eV. In our tests on other crystals, without a U, PBEsol's electronic permittivity was typically 10% above measurement, and more at narrow gaps.", "Electronic permittivity ε∞, with the ions held: 4.65 along a, 4.78 along b and 4.64 along c, with a mean of 4.69. Well below the gap and above the vibrations, the mean gives a refractive index of 2.167, and the birefringence is 0.032.", "Born charges in e, as means over directions: Co +2.06 (principal values +1.79, +2.18 and +2.20), Ga1 +3.25, Ga2 +3.06, O1 −2.06 (principal values −2.53, −1.90 and −1.76), O2 −2.12 (principal values −2.66, −1.94 and −1.76).", "Static permittivity, with the ions free and the cell held: 12.3 along a, 11.5 along b and 10.4 along c, with a mean of 11.4. Of the 6.69 that the ions add to the mean, 1.49 comes from the vibration at 368 cm⁻¹ (kinetic energy 63% O and 33% Co), 1.42 from that at 380 cm⁻¹ (64% O and 35% Ga) and 1.23 from that at 390 cm⁻¹ (70% O, 19% Co and 11% Ga). The lowest vibration that adds 0.1 or more is at 145 cm⁻¹ (67% Ga and 25% Co), and adds 0.10. The polar vibrations' mean frequency, weighted by what each adds and taken over inverse squares, is 323 cm⁻¹. That leaves out those under 145 cm⁻¹, which together add only 0.10.", "Optical vibrations at Γ, without the longitudinal shift, run from 136 to 688 cm⁻¹, and number 39. The lowest one's kinetic energy is 67% Ga and 26% Co, and the highest one's 100% O. With the field that a long polar wave brings, the polar vibrations reach 686 cm⁻¹ at most, so the highest frequency is still the 688 of one that isn't polar."]}, "run_times": {"this_calculation": ["Our DFT code, PBEsol+U single point, 2 runs (28 atoms, 36 k-points, spin-polarised): 21 to 23 s each on 4 vCPUs (AMD EPYC).", "Our DFT code, PBEsol+U single point (28 atoms, 150 k-points, spin-polarised): 26 s on 16 vCPUs (AMD EPYC).", "Our DFT code, PBEsol+U search for the lowest filling of the orbitals (28 atoms, 8 k-points, spin-polarised, light settings): 55 s on 4 vCPUs (AMD EPYC).", "Our DFT code, PBEsol+U relaxation (28 atoms, 36 k-points, spin-polarised, 6 steps): 47 s on 16 vCPUs (AMD EPYC).", "Our DFT code, PBEsol+U single point with band energies, 2 runs (28 atoms, 150 k-points, spin-polarised): 19 s (bands at 4 k-points) and 36 s (bands at 72 k-points) on 16 vCPUs (AMD EPYC).", "Our DFT code, PBEsol+U DFPT Γ-point phonons, permittivity and Born charges with their ground state (28 atoms, 90 k-points, 360-point k-mesh for the field's response in a reduced basis, spin-polarised): 3.4 h on 16 vCPUs (Intel Xeon).", "Together these used 54 vCPU-hours."]}}